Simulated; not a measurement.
{"formula": "RbPbRhCl6", "space_group": "P312", "property": "electric field gradients and quadrupole couplings", "method": {"name": "r²SCAN+rVV10", "program": "dft", "known_error": "In our tests on 74 crystals, 83 quadrupole couplings of various elements lay typically 10% from the measured ones, and within 25% four times in five, though small ones can be far off."}, "notes": ["The gradients are for atoms at rest. Vzz is the tensor's principal value of largest size. A coupling is the size of eQVzz/h, for the isotope's tabulated quadrupole moment Q (Stone, IAEA, INDC(NDS)-0833, 2021).", "Spin–orbit coupling is left out, which can move the gradients at and beside Pb. In our tests it moved some heavy elements' by next to nothing, and Bi's in Bi₂Se₃ by over half.", "We haven't compared a gradient at Pb with measurement, so the known error doesn't cover it.", "The remaining notes are on the crystal's structure and ground state.", "In our tests on compounds of Rh, Ir, Pd, Pt or Au with oxygen or a halogen, the gap in r²SCAN+rVV10 was typically 30 to 50% narrower than HSE06's, which may itself be too wide."], "values": {"sites": {"Rb": {"Vzz_1e21_V_per_m2": -1.78, "asymmetry": 0.0, "isotope": "87Rb", "quadrupole_coupling_size_MHz": 5.76, "highest_NQR_line_MHz": 2.88}, "Pb": {"Vzz_1e21_V_per_m2": 14.1, "asymmetry": 0.0}, "Rh": {"Vzz_1e21_V_per_m2": 1.05, "asymmetry": 0.0}, "Cl": {"Vzz_1e21_V_per_m2": 17.3, "asymmetry": 0.47, "Vzz_axis": "towards a neighbouring Rh", "isotope": "35Cl", "quadrupole_coupling_size_MHz": 34.1, "highest_NQR_line_MHz": 17.7}}}, "structure": {"cell": {"a": 6.936, "c": 6.703}, "sites": [["Rb", "1a", 0, 0, 0], ["Pb", "1d", "1/3", "2/3", 0.5], ["Rh", "1f", "2/3", "1/3", 0.5], ["Cl", "6l", 0.395, 0.0575, 0.7081]], "relaxed_in": "r²SCAN+rVV10", "starting_structure": "a calculated one from the Alexandria database"}, "ground_state": {"method": "r²SCAN+rVV10", "program": "dft", "energy_above_hull_meV_per_atom": 88, "magnetic_order": "none"}, "notes_on_the_results": {"notes": ["By Löwdin's projections, Cl's p orbital along the axis of Vzz holds 1.63 electrons, and the two across it 1.91 each on average. These counts move charge from anions to cations, so they compare only between sites with like neighbours, and to about 0.03 electron. In our tests such counts followed large changes of a gradient, but not always those of about 10%."]}, "run_times": {"this_property": ["r²SCAN+rVV10 single point with electric field gradients (9 atoms, 150 k-points): 34 s on 4 vCPUs (Intel Xeon).", "r²SCAN+rVV10 single point (9 atoms, 150 k-points): 48 s on 4 vCPUs (Intel Xeon).", "Together these used 5.5 vCPU-minutes."]}}